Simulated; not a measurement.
{"formula": "C12H6O4S4", "space_group": "P2_1/c", "property": "band gap", "method": {"name": "HSE06, without phonons or spin–orbit coupling, but for the values that name the coupling", "program": "dft", "known_error": ""}, "notes": ["Coordinates of k are in the reciprocal axes of the conventional cell."], "values": {"band_gap_eV": 1.73, "gap_type": "indirect", "valence_top_at": "Γ", "conduction_bottom_at": "zone-boundary point k = (0.5, 0.5, −0.5)", "least_direct_gap_eV": 1.95, "least_direct_gap_at": "Γ", "band_gap_with_spin_orbit_eV": 1.73}, "structure": {"cell": {"a": 6.516, "b": 16.136, "c": 6.079, "beta": 103.06}, "sites": [["C", "4e", 0.0443, 0.0277, 0.0875], ["C", "4e", 0.0827, 0.1306, 0.4178], ["C", "4e", 0.1045, 0.177, 0.6167], ["C", "4e", 0.2485, 0.0441, 0.1892], ["C", "4e", 0.2687, 0.1013, 0.3741], ["C", "4e", 0.3142, 0.1828, 0.7235], ["H", "4e", 0.0228, 0.7041, 0.8202], ["H", "4e", 0.3827, 0.2136, 0.8806], ["H", "4e", 0.3828, 0.0157, 0.1427], ["O", "4e", 0.2247, 0.6549, 0.4446], ["O", "4e", 0.2644, 0.5392, 0.1917], ["S", "4e", 0.1269, 0.5912, 0.2879], ["S", "4e", 0.4774, 0.1325, 0.5816]], "relaxed_in": "r²SCAN+rVV10", "starting_structure": "a measured one from the Crystallography Open Database"}, "ground_state": {"method": "r²SCAN+rVV10", "program": "dft", "energy_above_hull_meV_per_atom": 358, "band_gap_eV": 1.18, "magnetic_order": "none"}, "notes_on_the_results": {"notes": ["Spin–orbit coupling doesn't change the gap in r²SCAN on this structure, and so is taken not to change HSE06's."]}, "run_times": {"this_property": ["HSE06 single point with band energies (52 atoms, 20 k-points, bands at 7 k-points): 29 s on 32 vCPUs (AMD EPYC).", "r²SCAN single point, 2 runs (52 atoms): 7 s (16 k-points) and 15 s (72 k-points) on 16 vCPUs (AMD EPYC).", "r²SCAN single point with band energies, 2 runs (52 atoms, 16 k-points): 16 s (bands at 27 k-points) and 20 s (bands at 55 k-points) on 16 vCPUs.", "r²SCAN+SOC single point with band energies (52 atoms, 16 k-points, with a search for the band edges over many further k-points): 75 s on 16 vCPUs (Intel Xeon).", "Together these used 51 vCPU-minutes.", "Of these, the runs added for a study of the band edges with spin–orbit coupling (methods run: r²SCAN, r²SCAN+SOC) used 35 vCPU-minutes.", "A calculation may also rest on runs that weren't added for it."]}}